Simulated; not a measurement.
{"formula": "Sc6Ni2Ga", "space_group": "Immm", "property": "Bader charges", "method": {"name": "r²SCAN, with Bader's analysis of the density", "program": "our DFT code", "known_error": "In our tests on over 100 crystals, our DFT code's and VASP's mean charges of an element differed by 0.01 e in the median, and by about 0.3 e at most, in perchlorates, where our DFT code's match a calculation with all the electrons."}, "notes": ["Sites are numbered by element in the order of the structure's list, and are given only where an element's atoms differ by 0.05 e or more.", "A Bader charge is not an oxidation state: in a salt it's usually smaller, and in an alloy it also counts how the atoms share the space.", "Our own script averages the atoms' charges, and gives any maximum of the density on a bond between two like atoms of a non-metal or metalloid to those atoms.", "Electrons between the atoms, as in an electride, count as an atom's unless the density has a maximum there."], "structure": {"cell": {"a": 8.741, "b": 8.801, "c": 9.174}, "sites": [["Sc", "8l", 0, 0.2975, 0.2354], ["Sc", "8m", 0.2023, 0, 0.1741], ["Sc", "8n", 0.2825, 0.3171, 0], ["Ni", "4g", 0, 0.1479, 0], ["Ni", "4i", 0, 0, 0.373], ["Ga", "2b", 0, 0.5, 0.5], ["Ga", "2d", 0.5, 0, 0.5]], "relaxed_in": "r²SCAN", "starting_structure": "a calculated one from the Alexandria database"}, "values": {"mean_charges_e": {"Sc": 1.13, "Ni": -2.17, "Ga": -2.42}, "charges_of_unlike_sites_e": {"Sc1": 0.84, "Sc2": 1.25, "Sc3": 1.29, "Ni1": -2.12, "Ni2": -2.22, "Ga1": -2.61, "Ga2": -2.22}, "mean_basin_volumes_Å3": {"Sc": 15.1, "Ni": 25.3, "Ga": 35.2}}, "ground_state": {"method": "r²SCAN", "program": "our DFT code", "energy_above_hull_meV_per_atom": 3, "magnetic_order": "none"}, "run_times": {"this_property": ["Our DFT code, r²SCAN single point with Bader charges (18 atoms, 256 k-points): 31 s on 16 vCPUs (Intel Xeon)."]}}